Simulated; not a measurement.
{"material": "amorphous Si₆₉Al₂₀Zn₁₁ oxide", "family": "silicate glasses and oxynitrides", "design": {"base": "Si", "second": "Zn", "second_percent": 11, "third": "Al", "third_percent": 20, "fourth": null, "fourth_percent": 0, "nitrogen": 0}, "nominal_atomic_percent": {"Al": 7.17, "O": 64.16, "Si": 24.73, "Zn": 3.94}, "method": "One cell of this glass, which learned potentials quenched from the melt and DFT then relaxed. One cell's values scatter about the glass's. Springs kept the hot anions from pairing. So fast a quench leaves more disorder than a real glass has, and the composition may really crystallise or unmix. VASP then calculated the cells in r²SCAN+rVV10 at one k-point, without spin. A cell counts as relaxed if no force is over 0.15 eV/Å. A learned potential proposes how the ions follow a strain or a field, and directions in which it slides are pinned. That can leave one cell's modulus a fifth too high. The moduli are Voigt's averages, an upper bound. Neighbours are counted within 1.32 times the cation's usual distance to its three nearest anions, and their means are over the cations. The mean bond length averages each kind of bond's median. The formation energy is from the elements' crystals and molecules, whose runs had their own cutoff and k-meshes, with no correction. The electrons' responses are plain r²SCAN's. The spectrum is of independent electrons on a finer mesh, with the empty bands raised by HSE06's shift. Tauc's line is fitted where α is 30,000 to 200,000 per cm, and no gap is given where it ends well below the cells' lowest transitions. The index is at 633 nm, from ε∞ in a finite field, with that spectrum's dispersion.", "check_against_measurements": {"summary": "Against measurements on dense films and bulk glasses of oxides and oxynitrides, this method's mean error, and its root-mean-square error in a change, were: density 1% low and 5% (45 cases); Young's modulus 18% low and 21% (29 cases); index 1% high and 3% (34 cases); dielectric constant κ 3% low and 37% (76 cases); Tauc gap 13% low and 23% (31 cases, and 1 with no value). Over amorphous materials of all sorts, they were 1% high and 2% for 50 bond lengths, and 1% high and 13% for 53 coordination numbers. No formation energy or thermal conductivity was compared.", "properties": {"density": {"bar": "met", "least_change_taken_as_resolved": "12%"}, "Young's modulus": {"bar": "missed, with an error in a change of 21% (23% among films), against a bar of 11% and 64% for predicting no change", "least_change_taken_as_resolved": "26%"}, "refractive index": {"bar": "missed, with an error in a change of 4.1% among films, against a bar of 3.5% and 19% for predicting no change", "least_change_taken_as_resolved": "7%"}, "dielectric constant κ": {"bar": "missed, with an error in a change of 37% (45% among films), against a bar of 15% and 90% for predicting no change", "least_change_taken_as_resolved": "45%"}, "Tauc gap": {"bar": "missed, with an error in a change of 23%, against a bar of 9% and 39% for predicting no change", "least_change_taken_as_resolved": "26%"}, "mean bond length": {"bar": "missed, with an error in a change of 2.7% among films, against a bar of 2% and 22% for predicting no change", "least_change_taken_as_resolved": "4%"}, "mean coordination number": {"bar": "missed, with an error in a change of 13% (15% among films), against a bar of 10% and 69% for predicting no change", "least_change_taken_as_resolved": "17%"}}}, "atoms_in_the_cell": {"Al": 8, "O": 66, "Si": 25, "Zn": 4}, "density_g_per_cm3": 2.743, "youngs_modulus_gpa": 76.942, "mean_coordination": 4.081, "mean_bond_length_angstrom": 1.704, "formation_energy_ev_per_atom": -2.874, "static_dielectric_constant": 5.746, "refractive_index": 1.561, "tauc_gap_ev": 5.618, "bulk_modulus_gpa": 46.592, "shear_modulus_gpa": 31.411, "electronic_dielectric_constant": 2.405, "hse06_gap_between_levels_at_gamma_ev": 5.473, "failures": [], "structure_from_the_learned_potential": {"cubic_cell_side_angstrom": 11.172, "positions_angstrom": {"Al": [[5.26, 5.545, 3.018], [7.384, 5.618, 0.674], [5.97, 6.071, 7.481], [1.215, 0.12, 5.87], [1.146, 2.778, 10.34], [4.1, 1.36, 2.619], [6.739, 3.767, 9.567], [3.426, 6.64, 5.531]], "O": [[5.008, 2.178, 6.363], [3.537, 11.108, 1.958], [3.358, 8.522, 2.025], [7.703, 0.037, 10.513], [1.09, 5.5, 7.883], [6.4, 6.36, 10.685], [0.261, 1.222, 4.869], [9.055, 2.072, 0.412], [10.441, 4.794, 4.15], [2.697, 1.064, 5.481], [10.802, 3.673, 10.374], [6.988, 2.109, 9.139], [8.695, 3.879, 5.954], [5.503, 4.505, 4.429], [6.038, 7.481, 8.434], [1.221, 10.054, 1.337], [2.381, 3.855, 6.117], [9.889, 1.01, 9.3], [1.629, 3.005, 8.633], [9.062, 1.824, 4.047], [11.097, 3.586, 6.519], [6.969, 10.884, 5.443], [7.891, 8.386, 4.385], [5.751, 8.538, 6.156], [10.965, 6.652, 2.222], [5.685, 8.921, 10.6], [6.495, 4.569, 8.065], [10.396, 8.054, 11.155], [4.427, 10.685, 6.37], [5.121, 0.23, 9.922], [10.177, 6.092, 6.416], [2.794, 2.545, 2.977], [9.729, 10.478, 4.123], [11.07, 0.934, 2.358], [10.0, 4.212, 1.636], [8.108, 8.26, 9.893], [5.728, 7.11, 2.244], [6.795, 10.863, 8.068], [4.017, 4.574, 1.898], [4.163, 9.356, 8.503], [10.177, 6.972, 8.863], [1.344, 9.688, 5.256], [9.394, 8.827, 2.25], [0.982, 1.18, 11.079], [5.248, 2.223, 1.712], [8.166, 4.337, 10.779], [7.339, 10.494, 2.958], [5.419, 3.777, 10.718], [0.532, 0.128, 7.463], [3.21, 9.79, 10.866], [2.25, 3.461, 0.384], [5.029, 0.728, 4.118], [1.336, 4.594, 2.66], [8.579, 6.579, 1.338], [1.717, 6.877, 5.189], [4.399, 5.792, 6.683], [6.438, 4.645, 1.84], [5.16, 9.358, 3.746], [8.186, 8.968, 6.835], [10.064, 10.82, 0.371], [9.133, 0.249, 6.969], [7.173, 6.441, 6.125], [0.652, 8.058, 7.238], [4.14, 6.822, 3.952], [3.257, 8.289, 6.372], [10.114, 9.627, 8.885]], "Si": [[1.583, 8.29, 5.946], [9.561, 3.597, 0.179], [10.939, 5.086, 2.626], [9.838, 7.526, 1.413], [11.127, 6.636, 7.627], [10.324, 11.077, 8.21], [4.508, 9.202, 6.96], [4.62, 8.057, 2.915], [4.297, 0.95, 5.71], [2.825, 9.87, 1.264], [7.29, 8.019, 5.854], [4.544, 9.879, 9.991], [6.57, 7.74, 9.921], [9.148, 0.704, 10.743], [10.118, 4.645, 5.72], [1.32, 3.951, 7.392], [6.623, 0.601, 9.434], [5.303, 3.682, 1.106], [7.739, 10.524, 6.837], [2.512, 3.798, 1.894], [0.316, 0.182, 0.961], [8.609, 9.527, 3.426], [9.695, 8.271, 9.71], [6.143, 10.608, 4.04], [10.262, 0.824, 3.746]], "Zn": [[1.746, 2.663, 4.686], [4.408, 3.925, 6.153], [9.107, 1.983, 5.918], [7.088, 4.513, 5.332]]}}, "structure_relaxed_by_dft": {"cubic_cell_side_angstrom": 11.061, "positions_angstrom": {"Al": [[5.224, 5.398, 3.104], [7.345, 5.543, 0.719], [5.973, 6.071, 7.44], [1.167, 0.202, 5.756], [1.202, 2.779, 10.135], [4.056, 1.273, 2.57], [6.689, 3.721, 9.462], [3.153, 6.195, 5.553]], "O": [[5.01, 2.068, 6.435], [3.589, 10.879, 1.896], [3.242, 8.311, 2.074], [7.524, 0.061, 10.496], [1.119, 5.616, 7.8], [6.327, 6.355, 10.706], [0.194, 1.293, 4.758], [8.952, 2.085, 0.416], [10.203, 4.765, 4.054], [2.615, 1.243, 5.502], [10.705, 3.594, 10.103], [6.854, 2.064, 9.035], [8.721, 3.732, 6.0], [5.532, 4.356, 4.488], [6.231, 7.433, 8.405], [1.191, 9.967, 1.357], [2.561, 4.258, 5.959], [9.679, 1.044, 9.181], [1.804, 3.122, 8.461], [8.899, 1.886, 3.832], [0.205, 3.641, 6.273], [6.839, 10.754, 5.411], [7.822, 8.309, 4.32], [5.697, 8.409, 6.133], [10.968, 6.622, 2.227], [5.623, 8.879, 10.539], [6.415, 4.489, 7.934], [10.448, 7.97, 11.052], [4.222, 10.523, 6.287], [4.928, 0.215, 9.789], [10.034, 6.014, 6.355], [2.752, 2.437, 2.919], [9.592, 10.451, 3.996], [10.996, 1.033, 2.234], [10.051, 4.185, 1.511], [8.094, 8.278, 10.026], [5.676, 6.982, 2.396], [6.693, 10.681, 8.045], [4.006, 4.475, 1.927], [4.105, 9.122, 8.404], [10.018, 6.954, 8.758], [1.38, 9.674, 5.109], [9.283, 8.764, 2.172], [1.035, 1.153, 10.839], [5.217, 2.127, 1.666], [8.107, 4.321, 10.621], [7.156, 10.367, 2.902], [5.382, 3.773, 10.622], [0.499, 0.222, 7.356], [3.099, 9.535, 10.75], [2.174, 3.493, 0.376], [4.903, 0.703, 4.11], [1.349, 4.479, 2.784], [8.602, 6.458, 1.338], [1.533, 6.785, 5.066], [4.4, 5.795, 6.736], [6.431, 4.539, 1.879], [4.997, 9.193, 3.809], [8.143, 8.849, 6.769], [9.961, 10.728, 0.327], [8.992, 0.241, 6.871], [7.155, 6.341, 6.048], [0.536, 8.101, 7.046], [3.986, 6.562, 4.003], [3.15, 8.091, 6.256], [10.029, 9.579, 8.806]], "Si": [[1.535, 8.235, 5.77], [9.515, 3.572, 0.092], [10.865, 5.054, 2.6], [9.825, 7.463, 1.402], [10.971, 6.679, 7.507], [10.191, 11.02, 8.107], [4.371, 9.021, 6.837], [4.474, 7.851, 3.023], [4.2, 0.945, 5.705], [2.777, 9.662, 1.273], [7.235, 7.919, 5.784], [4.425, 9.721, 9.874], [6.576, 7.719, 9.933], [8.989, 0.712, 10.64], [10.068, 4.58, 5.643], [1.479, 4.12, 7.262], [6.46, 0.572, 9.371], [5.292, 3.607, 1.12], [7.618, 10.378, 6.796], [2.493, 3.724, 1.895], [0.342, 0.209, 0.876], [8.479, 9.462, 3.338], [9.649, 8.246, 9.667], [5.989, 10.45, 4.024], [10.134, 0.902, 3.589]], "Zn": [[1.678, 2.826, 4.628], [4.651, 3.884, 6.378], [8.889, 1.838, 5.711], [7.145, 4.447, 5.336]]}}, "run_times": ["melt and quench on the learned potential PET-MAD-S 1.6 (with VASP's single points, to correct its pressure), 6 runs (98 to 103 atoms): 4,327 to 11,659 s each on 4 vCPUs (AMD EPYC, Intel Xeon).", "r²SCAN+rVV10 relaxation in VASP, 6 runs (98 to 103 atoms): 631 to 1,536 s each on 16 vCPUs (AMD EPYC, Intel Xeon).", "r²SCAN response to a field in VASP, 4 runs (98 to 103 atoms): 759 to 2,023 s each on 16 vCPUs (AMD EPYC, Intel Xeon).", "r²SCAN+rVV10 force constants in VASP, 4 runs (98 to 103 atoms): 1,017 to 1,983 s each on 16 vCPUs (AMD EPYC).", "r²SCAN+rVV10 elastic constants in VASP, 6 runs (98 to 103 atoms): 1,536 to 3,254 s each on 16 vCPUs (AMD EPYC, Intel Xeon).", "HSE06 levels in VASP, 4 runs (98 to 103 atoms): 147 to 299 s each on 16 vCPUs (AMD EPYC, Intel Xeon).", "r²SCAN optical spectrum in VASP, 4 runs (98 to 103 atoms): 464 to 904 s each on 16 vCPUs (AMD EPYC, Intel Xeon).", "r²SCAN response to a field in VASP (again, by damped steps, as the Born charges had missed their sum rule) (98 atoms): 2,272 s on 16 vCPUs (AMD EPYC)."]}